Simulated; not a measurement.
{"formula": "TlPd2F5", "space_group": "Imma", "property": "Bader charges", "method": {"name": "r²SCAN, with Bader's analysis of the density", "program": "our DFT code", "known_error": "In our tests on over 100 crystals, our DFT code's and VASP's mean charges of an element differed by 0.01 e in the median, and by about 0.3 e at most, in perchlorates, where our DFT code's match a calculation with all the electrons."}, "notes": ["Sites are numbered by element in the order of the structure's list, and are given only where an element's atoms differ by 0.05 e or more.", "A Bader charge is not an oxidation state: in a salt it's usually smaller, and in an alloy it also counts how the atoms share the space.", "Our own script averages the atoms' charges, and gives any maximum of the density on a bond between two like atoms of a non-metal or metalloid to those atoms.", "The values leave out spin–orbit coupling.", "The remaining notes are on the crystal's structure and ground state.", "r²SCAN can choose the wrong magnetic order, or give one to a crystal that really has none."], "caution": "The crystal's structure or ground state is in some doubt; see the notes after the results.", "values": {"mean_charges_e": {"Tl": 0.93, "Pd": 1.2, "F": -0.67}, "charges_of_unlike_sites_e": {"Pd1": 1.31, "Pd2": 1.1, "F1": -0.71, "F2": -0.65}, "mean_basin_volumes_Å3": {"Tl": 29.9, "Pd": 15.6, "F": 13.6}}, "structure": {"cell": {"a": 6.254, "b": 7.756, "c": 10.651}, "sites": [["Tl", "4e", 0, 0.25, 0.6026], ["Pd", "4a", 0, 0, 0], ["Pd", "4c", 0.25, 0.25, 0.25], ["F", "4e", 0, 0.25, 0.9114], ["F", "16j", 0.2323, 0.0708, 0.3809]], "relaxed_in": "r²SCAN", "starting_structure": "a calculated one, made by putting other elements into a structure from the Materials Project or the Crystallography Open Database and relaxing it with the learned potential PET-OMat"}, "ground_state": {"method": "r²SCAN", "program": "our DFT code", "energy_above_hull_meV_per_atom": 11, "magnetic_order": "antiferromagnetic"}, "notes_on_the_results": {"notes": ["The remaining notes are on the crystal's structure and ground state.", "Without a U, the gap in r²SCAN of a compound with moments on an open d shell can be several times too narrow."]}, "run_times": {"this_property": ["Our DFT code, r²SCAN single point with Bader charges (16 atoms, 144 k-points, spin-polarised): 23 s on 16 vCPUs (AMD EPYC)."]}}